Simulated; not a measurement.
{"formula": "NiTeO4", "space_group": "Imma", "property": "magnetic ground state among collinear orders", "method": {"name": "r²SCAN+U (U = 2.4 eV on Ni)", "program": "dft", "known_error": "On oxides and halides with a U in our tests, it told rightly whether a magnet has a net moment or is an antiferromagnet in 158 of 184, missed measured ordered moments by 0.3 μB on average, and gave an order to 10 of 11 that really have none. Its competing phases and elements may have used any of our builds. Put on one zero, their energies agreed within 0.13 meV per atom in nine of ten, but about one magnetic run in fifty ended in another state."}, "notes": ["The moments are spins alone, and a site's is that within a sphere whose radius is about 0.4 of its atom's shortest bond.", "A label such as O1 counts that element's sites, in the structure's order.", "The values with spin–orbit coupling rest on a further run, with no atom moved and the spins started along c. All the others leave it out.", "In our tests on oxides of divalent Mn or Ni, the gap in r²SCAN with a U was mostly too narrow, by up to 1.8 eV."], "caution": "Some of these results are doubtful; see the notes after them.", "structure": {"cell": {"a": 6.013, "b": 6.079, "c": 8.602}, "sites": [["Ni", "4c", 0.25, 0.25, 0.25], ["Te", "4a", 0, 0, 0], ["O", "8h", 0, 0.0224, 0.2174], ["O", "8i", 0.2192, 0.25, 0.0024]], "relaxed_in": "r²SCAN+U (U = 2.4 eV on Ni)", "starting_structure": "a calculated one from the Alexandria database"}, "values": {"magnetic_order": "antiferromagnetic", "kind_of_order_is_decided_in_this_method": true, "net_moment_μB_per_formula_unit": 0.0, "site_moments_μB": {"Ni": [1.69, -1.69], "O1": [0.08, -0.08], "O2": [0.04, -0.04]}, "with_spin_orbit": {"sizes_of_spin_moments_μB": {"Ni": 1.69}}, "without_it_on_the_same_k_points": {"sizes_of_spin_moments_μB": {"Ni": 1.69}}, "list_of_orders": [{"order": "the ground state's order (spins opposed in none of the Ni–Ni pairs at 3.01 Å, all at 5.27 Å and 4/5 at 6.07 Å)", "energy_meV_per_magnetic_atom": -5.4}, {"order": "spins opposed in none of the Ni–Ni pairs at 3.01 Å, half at 5.27 Å and 3/5 at 6.07 Å", "energy_meV_per_magnetic_atom": -2.8}, {"order": "spins opposed in half of the Ni–Ni pairs at 3.01 Å, half at 5.27 Å and 3/5 at 6.07 Å", "energy_meV_per_magnetic_atom": -0.5}, {"order": "spins opposed in half of the Ni–Ni pairs at 3.01 Å, half at 5.27 Å and 2/5 at 6.07 Å", "energy_meV_per_magnetic_atom": -0.4}, {"order": "parallel spins", "energy_meV_per_magnetic_atom": 0}, {"order": "spins opposed in all of the Ni–Ni pairs at 3.01 Å, none at 5.27 Å and 4/5 at 6.07 Å", "energy_meV_per_magnetic_atom": 0.0}]}, "ground_state": {"method": "r²SCAN+U", "program": "dft", "energy_above_hull_meV_per_atom": 169}, "notes_on_the_results": {"notes": ["By their coarse meshes of k-points, the list's energies can be several meV off.", "The crystal lies 169 meV per atom above another structure of this formula, one from the Materials Project in space group P2_1/c.", "Spins are parallel out to 3.01 Å, and opposed in all of the Ni–Ni pairs at 5.27 Å and in none at 6.01 Å. The spins form alternating (001) layers, 4.3 Å apart.", "This is the lowest state found from ten collinear starts. The list's distances and energies, per Ni, are from rougher runs with fewer k-points, on the structure relaxed from parallel spins. With the full k-points, and relaxed only where that promised a gain, this state lies 5.4 meV per Ni below parallel spins. Relaxing this order promised next to no gain, so its structure is the one to which the parallel start relaxed. The list leaves out further states, from +2.6 up."]}}